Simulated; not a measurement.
{"formula": "C24H24I2S2Si2", "space_group": "P-1", "property": "Bader charges", "method": {"name": "r²SCAN+rVV10, with Bader's analysis of the density", "program": "our DFT code", "known_error": "In our tests on over 100 crystals, our DFT code's and VASP's mean charges of an element differed by 0.01 e in the median, and by about 0.3 e at most, in perchlorates, where our DFT code's match a calculation with all the electrons."}, "notes": ["Sites are numbered by element in the order of the structure's list, and are given only where an element's atoms differ by 0.05 e or more.", "A Bader charge is not an oxidation state: in a salt it's usually smaller, and in an alloy it also counts how the atoms share the space.", "Our own script averages the atoms' charges, and gives any maximum of the density on a bond between two like atoms of a non-metal or metalloid to those atoms.", "The values leave out spin–orbit coupling."], "caution": "The crystal's structure or ground state is in some doubt; see the notes after the results.", "values": {"mean_charges_e": {"Si": 2.93, "C": -0.31, "H": 0.03, "S": 0.21, "I": 0.11}, "charges_of_unlike_sites_e": {"C1": -0.02, "C2": -0.79, "C3": -0.76, "C4": 0.0, "C5": 0.0, "C6": -0.81, "C7": -0.24, "C8": -0.82, "C9": -0.02, "C10": 0.01, "C11": -0.22, "C12": 0.01, "H1": 0.02, "H2": 0.02, "H3": 0.04, "H4": 0.03, "H5": 0.03, "H6": 0.03, "H7": 0.03, "H8": 0.06, "H9": 0.04, "H10": 0.02, "H11": 0.08, "H12": 0.02}, "mean_basin_volumes_Å3": {"Si": 4.5, "C": 11.6, "H": 7.1, "S": 25.5, "I": 47.2}}, "structure": {"cell": {"a": 6.617, "b": 7.386, "c": 13.183, "alpha": 88.66, "beta": 82.13, "gamma": 76.14}, "sites": [["Si", "2i", 0.1134, 0.0757, 0.2021], ["C", "2i", 0.0479, 0.3965, 0.5877], ["C", "2i", 0.0341, 0.8912, 0.1329], ["C", "2i", 0.1354, 0.7897, 0.72], ["C", "2i", 0.1562, 0.496, 0.4142], ["C", "2i", 0.205, 0.3885, 0.5048], ["C", "2i", 0.2389, 0.2204, 0.1069], ["C", "2i", 0.3051, 0.659, 0.7438], ["C", "2i", 0.2958, 0.9713, 0.2953], ["C", "2i", 0.3153, 0.4894, 0.3301], ["C", "2i", 0.4098, 0.2747, 0.5065], ["C", "2i", 0.4421, 0.7313, 0.5774], ["C", "2i", 0.4863, 0.6218, 0.6669], ["H", "2i", -0.035, 0.7989, 0.1853], ["H", "2i", 0.0835, 0.0447, 0.9162], ["H", "2i", 0.0857, 0.3157, 0.6554], ["H", "2i", 0.1563, 0.2471, 0.0399], ["H", "2i", 0.1685, 0.805, 0.0843], ["H", "2i", 0.2291, 0.8795, 0.3493], ["H", "2i", 0.2437, 0.3541, 0.1387], ["H", "2i", 0.2792, 0.5715, 0.2627], ["H", "2i", 0.3327, 0.0797, 0.3394], ["H", "2i", 0.4012, 0.1445, 0.0819], ["H", "2i", 0.4448, 0.1915, 0.5736], ["H", "2i", 0.4429, 0.8881, 0.2547], ["S", "2i", 0.1875, 0.8702, 0.5952], ["I", "2i", 0.3109, 0.5151, 0.8827]], "relaxed_in": "r²SCAN+rVV10", "starting_structure": "a measured one from the Crystallography Open Database"}, "ground_state": {"method": "r²SCAN+rVV10", "program": "our DFT code", "energy_above_hull_meV_per_atom": 172, "magnetic_order": "none"}, "notes_on_the_results": {"notes": ["The basins leave out 3% of the cell, where the density is under 0.001 electrons per bohr³.", "The remaining notes are on the crystal's structure and ground state.", "In our tests on crystals of molecules, so narrow a gap in r²SCAN+rVV10 was typically 25 to 40% narrower than HSE06's, which may itself be too narrow."]}, "run_times": {"this_property": ["Our DFT code, r²SCAN+rVV10 single point with Bader charges (54 atoms, 80 k-points): 39 s on 16 vCPUs (AMD EPYC)."]}}